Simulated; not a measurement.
{"formula": "BiMgF5", "space_group": "P2_1/c", "property": "refractive index and optical absorption", "method": {"name": "r²SCAN with spin–orbit coupling, by independent particles, with the shift that would give HSE06's gap without the coupling, and without excitons, local fields or phonons", "program": "dft", "known_error": "In our tests it missed 15 measured gaps of compounds of Tl, Pb or Bi by 0.4 eV on average, mostly too low, and eight refractive indices were 4% too high."}, "notes": ["Each transition is smeared by 0.1 eV, which limits how well an onset is placed.", "The remaining notes are on the crystal's structure and ground state.", "Without spin–orbit coupling, the gap in r²SCAN of a compound of Pb, Bi or Po can be far wider than the real one, as it is in PbTe and Bi₂Te₃.", "With spin–orbit coupling a gap in r²SCAN is usually too narrow, so it needn't be nearer the real one than the gap without."], "values": {"refractive_index_at_long_wavelengths": 1.61, "electronic_permittivity": 2.6, "refractive_index_at_589_nm": 1.64, "refractive_index_at_589_nm_by_polarisation": {"at 35° from c": 1.62, "along b": 1.63, "at 40° from a": 1.66}, "birefringence_at_long_wavelengths": 0.038, "birefringence_at_589_nm": 0.04, "abbe_number": 42, "onset_of_direct_absorption_at_1_per_μm_eV": 6.08, "onset_above_band_gap_eV": 0.19, "onset_of_direct_absorption_at_10_per_μm_eV": 6.23, "direct_absorption_at_589_nm_per_μm": 0, "efficiency_of_an_ideal_solar_cell_0.5_μm_thick_by_direct_absorption_percent": 0.0}, "structure": {"cell": {"a": 4.926, "b": 9.807, "c": 8.153, "beta": 95.11}, "sites": [["Bi", "4e", 0.0495, 0.2406, 0.3997], ["Mg", "4e", 0.4518, 0.508, 0.3065], ["F", "4e", 0.1298, 0.6292, 0.3277], ["F", "4e", 0.2299, 0.1483, 0.6998], ["F", "4e", 0.234, 0.6071, 0.7003], ["F", "4e", 0.3455, 0.1028, 0.0027], ["F", "4e", 0.443, 0.1257, 0.3679]], "relaxed_in": "r²SCAN", "starting_structure": "a calculated one from the Alexandria database"}, "ground_state": {"method": "r²SCAN", "program": "dft", "energy_above_hull_meV_per_atom": 69, "magnetic_order": "none"}, "notes_on_the_results": {"notes": ["Every transition is moved up by 0.96 eV, which without the coupling would make the least direct gap 6.50 eV, as in HSE06. The coupling narrows r²SCAN's least direct gap by 0.53 eV, to 5.01 eV, which the shift makes 5.97 eV. It narrows r²SCAN's band gap by 0.54 eV, and the same change turns the 6.42 eV in HSE06 into 5.89 eV.", "The polarisations' onsets lie close together: their spread, from where one reaches 1 per μm to where all do, is 0.02 eV.", "Up to 13 eV, the mean ε₂, smoothed by 0.1 eV, has peaks of 3.9 at 6.6 eV, 3.4 at 8.3 eV and 3.1 at 9.7 eV.", "Without the coupling, by the same functional and shift, absorption would reach 1 per μm at 6.79 eV, which is 0.37 eV above its band gap of 6.42 eV; the spread between polarisations would be 0.18 eV; the index at 589 nm would be 1.61; the Abbe number would be 49.7; a film's efficiency would be 0.0%.", "The remaining notes are on the crystal's structure and ground state.", "Another structure of this formula, one from the Materials Project in space group C2/c, lies 8 meV per atom below the crystal."]}, "run_times": {"this_property": ["r²SCAN single point (28 atoms, 36 k-points): 24 s on 4 vCPUs (Intel Xeon).", "HSE06 single point with band energies (28 atoms, 16 k-points, bands at 5 k-points): 41 s on 16 vCPUs (Intel Xeon).", "r²SCAN+SOC single point with band energies (28 atoms, 36 k-points, with a search for the band edges over many further k-points): 35 s on 16 vCPUs (Intel Xeon).", "r²SCAN+SOC single point with independent-particle optics (28 atoms, 64 k-points, 512-point k-mesh for the optics, 420 bands): 23 min on 16 vCPUs (Intel Xeon).", "r²SCAN single point with independent-particle optics, 2 runs (28 atoms, 210 bands): 45 s (54 k-points, k·p interpolation between the k-points) and 2.2 min (64 k-points, 512-point k-mesh for the optics) on 16 vCPUs (Intel Xeon).", "Together these used 7.2 vCPU-hours."]}}